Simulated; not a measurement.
{"film": "amorphous In–Zn oxide (In:Zn = 1:2)", "defect": "one H in an oxygen vacancy", "method": "Plane-wave PAW DFT in VASP 6.6.1, with the potentials In_d, Ga_d_GW, Zn, O and H, at 450 eV, in a periodic amorphous cell of about 72 metal atoms, made self-consistent at the one k-point (¼, ¼, ¼). Each run begins with a rough one in PBEsol, which in a charged cell gives a BRMIX warning, as it starts from neutral atoms. Every run is a single point at a structure that r²SCAN relaxed in our DFT code, in a cell that a learned potential had quenched. A defect's structure is a minimum from a search about one site. It needn't be the lowest there, nor its charge the stable one. The cell has one defect for about 100 O, and a uniform background cancels any charge. Its O are matched to the perfect film's by the least movement, which also names any vacant site, and a distance from the defect is from the nearest of that site and its H. r²SCAN and LAK are meta-GGAs, and HSE06 is a screened hybrid. A quadrupole coupling, as NMR sees it, is C_Q = eQV_zz/h, where V_zz is the largest principal value in size of the electric field gradient at the nucleus, with the atoms at rest and no spin. η is that tensor's asymmetry, from 0 to 1, and near 1 the sign of C_Q means little. Q is 2.85783 for ²H, −25.58 for ¹⁷O, 772 for ¹¹⁵In, 107 for ⁷¹Ga and 122 for ⁶⁷Zn, in mb (Pyykkö, Mol. Phys. 116, 1328, 2018), the last good to 8%. The cores are frozen, so their polarisation is left out. The atoms described are any H, any hydroxyl's O, the nearest metal to any H on metal and, where electrons are trapped, the nearby metal or pair of metals whose spheres gain most s electrons in r²SCAN. Beside an H, those must also match the metals that hold the electrons in our DFT code. If that leaves no O or no metal, the most changed one is added, which is that within 4 Å whose 1s level the defect moves most, up or down. In, Ga and Zn count as bonded to O within 2.65, 2.35 and 2.5 Å, and to H within 2.45, 2.2 and 2.25, and H to O within 1.3.", "film's_making": "The film is modelled by 7 cubic, periodic and stoichiometric cells of 156 atoms, with no surface and no hydrogen of their own. A learned potential cooled each from a melt, at 10 K/ps from 1,900 to 700 K, at no pressure. 1 more of this film's cells was dropped for beginning to crystallise. r²SCAN relaxed the cells to zero pressure, though a cube keeps a shear stress of about 1 GPa, and aged them: it put a vacancy (neutral, and +2) or a proton at each O, or a hydride beside each metal atom, relaxed, undid that and relaxed again, and kept any form that was over 0.04 eV lower with no O–O or metal–metal bond. A wider search can still find lower ones. A sputtered or ALD film isn't made so, and its structure may differ.", "known_errors": "Against PySCF's r²SCAN with all electrons in 11 small molecules, the gradients at In, Ga and Zn were on average 10 to 12% too small with the usual potentials, and 2 to 4% with semicore ones, which free the next s and p shells. With either they were about 4% too small at O, and 3% too large at H. In four cells of amorphous InGaZnO₄, semicore potentials raised In's by 10%, Ga's by 9% and Zn's by 4%. No value here is corrected for that. In five defects' cells with the usual potentials, a cutoff of 600 eV or four k-points moved an element's in r²SCAN by under 1% on average. No larger cell was tried, and no second code has repeated a film.", "lab_check": "Against seven measured couplings of Zn, Ga and O in crystalline oxides and hydroxides, r²SCAN's median miss was 20%, which misses our bar of 15%, LAK's 20% and HSE06's 18%. r²SCAN's were 20 to 26% too small at three Ga, 43% at the one Zn, and up to 17% too large at three O. With semicore potentials, which we tried afterwards, its median miss was 18%. We found none at In or H, or in a film.", "series": "Quadrupole couplings: single H atoms in oxygen vacancies in amorphous In–Zn oxide (In:Zn = 1:2)", "cell": {"name": "cell 6, site 117", "atoms_with_no_defect": "In24 Zn48 O84", "side_Å": 12.61, "film's_density_g/cm³": 6.17}, "charge": "−1", "hydrogen_is": "H on metal", "metals_about_the_vacant_site_in_the_perfect_film": "In2Zn2", "atoms_within_4_Å_of_the_defect_or_described_below,_by_their_numbers_in_this_cell,_xyz_in_Å": "the vacant site: 0.26 -0.03 -0.24; H 155: 0.00 0.00 0.00; Zn 53: -1.63 0.32 -0.07; In 17: 1.15 0.74 1.53; Zn 64: 0.95 1.61 -1.80; O 84: 2.13 1.58 -0.12; In 15: 0.80 -2.45 -0.15; O 73: 1.74 -1.45 1.57; O 152: 0.35 -2.00 -2.29; O 98: -2.35 -1.22 -1.09; O 82: -2.34 -0.40 1.62; Zn 66: -1.12 -0.83 -2.63; O 89: -0.54 1.00 -2.91; O 110: -0.78 -2.64 1.29; O 88: 0.09 2.62 1.64; O 72: -2.20 2.04 -0.76; O 153: 0.11 0.48 3.43; In 13: -1.09 -1.18 3.10; O 116: 2.45 0.91 -2.83; O 104: 0.35 3.37 -1.18; In 18: 2.46 -1.22 -2.79; O 93: 2.70 -2.48 -1.15; In 6: -2.80 -2.45 0.67; In 16: -1.18 3.59 0.33; In 3: 3.97 0.85 -0.98; Zn 56: 1.93 3.54 0.07", "about_this_form": ["In r²SCAN this form's highest filled level lies over the conduction edge or within 0.3 eV of it, so in a larger cell the band may take its electrons.", "Its H is bonded as at charge +1, and metals nearby trap the two further electrons. Except in Ga-rich films with no In, such forms nearly always lie over their site's form at +1 in HSE06, even with the Fermi level at the conduction edge.", "The film doesn't go back once this defect is undone, so its changes include a lasting rearrangement."], "nuclei": [{"nucleus": "²H of atom 155", "is": "an H on metal", "neighbours_(and_how_many_O_each_metal_has)": "Zn at 1.66 Å (3 O), In at 2.06 Å (5 O); nearest O at 2.65 and 2.75 Å", "C_Q_MHz": {"r²SCAN": 0.046, "LAK": 0.047, "HSE06": 0.048}, "η": {"r²SCAN": 0.4, "LAK": 0.4, "HSE06": 0.41}}, {"nucleus": "¹⁷O of atom 116", "is": "the most changed O within 4 Å", "neighbours_(and_how_many_O_each_metal_has)": "Zn at 1.95 Å (4 O), Zn at 2.04 Å (4 O), In at 2.13 Å (5 O), In at 2.39 Å (3 O)", "from_the_defect_Å": 3.52, "in_the_perfect_film": "Zn at 1.98 Å (4 O), Zn at 2.10 Å (4 O), In at 2.11 Å (5 O), In at 2.15 Å (5 O)", "moved_from_there_Å": 0.22, "in_the_perfect_film_in_r²SCAN": {"C_Q_MHz": 1.82, "η": 0.99}, "C_Q_MHz": {"r²SCAN": -3.03, "LAK": -2.89, "HSE06": -3.17}, "η": {"r²SCAN": 0.37, "LAK": 0.36, "HSE06": 0.36}}, {"nucleus": "⁶⁷Zn of atom 53", "is": "the nearest metal to an H on metal", "neighbours": "O at 1.94, 1.97 and 1.98 Å; H at 1.66 Å; nearest metal Zn at 2.86 Å", "from_the_defect_Å": 1.66, "in_the_perfect_film": "O at 1.96, 1.96, 1.99 and 1.99 Å; nearest metal Zn at 2.91 Å", "moved_from_there_Å": 0.1, "in_the_perfect_film_in_r²SCAN": {"C_Q_MHz": -10.2, "η": 0.76}, "C_Q_MHz": {"r²SCAN": -12.2, "LAK": -12.4, "HSE06": -12.5}, "η": {"r²SCAN": 0.69, "LAK": 0.72, "HSE06": 0.7}}, {"nucleus": "¹¹⁵In of atom 3", "is": "a metal with a share of the trapped electrons", "neighbours": "O at 2.11, 2.16 and 2.39 Å; nearest metal In at 3.10 Å", "from_the_defect_Å": 3.88, "in_the_perfect_film": "O at 2.05, 2.11, 2.13, 2.13 and 2.39 Å; nearest metal Zn at 2.97 Å", "moved_from_there_Å": 1.45, "s_electrons_gained_in_r²SCAN": 0.19, "in_the_perfect_film_in_r²SCAN": {"C_Q_MHz": 254, "η": 0.56}, "C_Q_MHz": {"r²SCAN": 318, "LAK": 323, "HSE06": 339}, "η": {"r²SCAN": 0.67, "LAK": 0.64, "HSE06": 0.65}}], "other_atoms_within_4_Å": {"columns": "the atom (and its neighbours), its distance from the defect in Å, C_Q in MHz in the perfect film in r²SCAN, the same here in r²SCAN, LAK and HSE06, and η here in r²SCAN", "rows": ["In 17 (5 O and 1 H, was 6 O) 2.06 -135 152 151 162 0.90", "Zn 64 (4 O) 2.36 -4.8 39.8 40.6 40.0 0.07", "O 84 (In2Zn2) 2.47 -2.76 -1.37 -1.27 -1.72 0.76", "In 15 (5 O, was 6 O) 2.48 -148 265 263 280 0.61", "O 73 (In4) 2.73 2.08 1.00 0.92 1.11 0.84", "O 152 (In2Zn2) 2.84 -2.13 -2.09 -2.01 -2.17 0.39", "O 98 (In2Zn2) 2.87 2.74 3.13 2.87 3.36 0.67", "O 82 (In2Zn2) 2.87 -2.10 -2.42 -2.31 -2.51 0.81", "Zn 66 (4 O) 2.88 21.6 20.8 21.2 21.0 0.35", "O 89 (Zn4) 2.97 2.44 2.51 2.39 2.62 0.33", "O 110 (In3Zn) 3.04 -2.79 -3.45 -3.26 -3.61 0.59", "O 88 (In2Zn, was In2Zn2) 3.09 2.75 -2.90 -2.70 -3.14 0.94", "O 72 (InZn3) 3.10 3.52 3.39 3.29 3.49 0.15", "O 153 (In3Zn) 3.46 -2.77 -2.76 -2.60 -2.92 0.96", "In 13 (5 O) 3.49 -193 -234 -233 -246 0.76", "O 104 (InZn3) 3.52 -2.21 -1.74 -1.69 -1.80 0.71", "In 18 (5 O) 3.57 -190 185 182 194 0.96", "O 93 (In3) 3.58 4.61 5.15 4.85 5.44 0.22", "In 6 (6 O) 3.78 -105 101 99 106 0.93", "In 16 (5 O) 3.79 98 153 151 161 0.17", "Zn 56 (4 O, was 5 O) 3.95 12.3 21.9 22.3 22.2 0.54"]}, "run_times": ["r²SCAN ground state, with core levels and field gradients, in VASP, 2 runs (156 atoms): 397 to 427 s each on 16 vCPUs (AMD EPYC, Intel Xeon).", "LAK ground state, with core levels and field gradients, in VASP (156 atoms): 908 s on 16 vCPUs (AMD EPYC).", "HSE06 ground state, with core levels and field gradients, in VASP (156 atoms): 2,824 s on 16 vCPUs (AMD EPYC)."]}